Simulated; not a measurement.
{"material": "Mo₀.₇₅W₀.₂₅Te₂ on WS₂", "family": "stacked monolayers of transition-metal dichalcogenides", "design": {"first": "WS2", "second": "Mo0.75W0.25Te2"}, "what": "The band offsets of one monolayer on another. The barrier for an electron is the second sheet's conduction edge less the first's, and for a hole the first's valence edge less the second's. Where a sheet's two faces are of different elements, the one named last faces the other sheet. A polar sheet's free structure may be given either way up. No sheet's stability was tested. Structures are Cartesian, in Å.", "method": "Each free sheet is relaxed in r²SCAN+rVV10 within its structure type, after a rough relaxation in PBEsol. Its band edges against the vacuum are HSE06's, with r²SCAN's shift by spin–orbit coupling. A slightly strained common cell, relaxed in r²SCAN+rVV10, adds the dipole that joining makes. It stands for a twisted or incommensurate stack, on which the spacing and binding depend. The sheets' mixing of states and screening of each other are left out, as are excitons, and an alloy is one ordered cell. All is in VASP, without spin polarisation.", "check_against_measurements": {"summary": "Five measured barriers for electrons, all between dichalcogenides of Mo, W or Pt, were missed by 0.07 eV on average, and the difference between two that share a sheet by 0.13 eV, against 0.29 for predicting no change. Three are differences of excitons' energies that neglect their binding, so are probably too small (Baranowski 2017, Catanzaro 2023, Zhao 2024), one is converted from a valence offset (Li 2021, with Goryca 2019's gaps), and the only one from tunnelling spectra was missed by 0.26 eV (Zhang 2025). No polar sheet, no sheet of Zr, Hf or Pd, and no gap or binding energy was checked.", "properties": {"barrier for electrons": {"bar": "missed, with only five measured junctions and four independent changes, where it asks for six of each (their error in a change was 0.13 eV, against 0.29 for predicting none)", "least_change_taken_as_resolved": "0.3 eV"}}, "failed": {"barrier for holes": "an error in a change of 1.12 eV, against a bar of 0.35 and 1.07 for predicting no change, mostly through three doubtful measurements among nine"}}, "caution": "Some of these results are doubtful; see the notes after them.", "first": {"name": "WS2", "formula": "WS2", "structure_type": "trigonal prisms, like MoS₂", "edges_against_the_facing_vacuum_eV": {"r2SCAN": {"valence": -5.894, "conduction": -3.929}, "HSE06": {"valence": -6.093, "conduction": -3.777}, "HSE06_with_spin_orbit_shift": {"valence": -5.878, "conduction": -3.834}}, "edges_in_this_cell's_zone": ["K", "K"], "gap_eV": 2.044, "least_direct_gap_eV": 2.044, "vacuum_rise_from_far_to_facing_side_eV": -0.0, "before_relaxing": {"symbols": ["S", "W", "S"], "cell": [[3.1702, 0.0, 0.0], [-1.5851, 2.745474, 0.0], [0.0, 0.0, 17.166287]], "positions": [[0.0, 1.830316, 7.0], [0.0, 0.0, 8.583144], [0.0, 1.830316, 10.166287]]}, "relaxed": {"symbols": ["S", "W", "S"], "cell": [[3.173337, 0.0, 0.0], [-1.586668, 2.74819, 0.0], [0.0, 0.0, 17.126216]], "positions": [[-0.0, 1.832127, 7.0], [-0.0, 0.0, 8.563108], [-0.0, 1.832127, 10.126216]]}}, "second": {"name": "Mo0.75W0.25Te2", "formula": "Mo3WTe8", "structure_type": "trigonal prisms, with the metals ordered in a 2×2 cell", "edges_against_the_facing_vacuum_eV": {"r2SCAN": {"valence": -4.986, "conduction": -3.826}, "HSE06": {"valence": -5.167, "conduction": -3.675}, "HSE06_with_spin_orbit_shift": {"valence": -5.002, "conduction": -3.675}}, "edges_in_this_cell's_zone": ["K", "K"], "gap_eV": 1.328, "least_direct_gap_eV": 1.328, "vacuum_rise_from_far_to_facing_side_eV": 0.0, "before_relaxing": {"symbols": ["Te", "Mo", "Te", "Te", "Mo", "Te", "Te", "Mo", "Te", "Te", "W", "Te"], "cell": [[7.1788, 0.0, 0.0], [-3.5894, 6.217023, 0.0], [0.0, 0.0, 17.58497]], "positions": [[0.0, 2.072341, 7.0], [0.0, 0.0, 8.792485], [0.0, 2.072341, 10.58497], [-1.7947, 5.180853, 7.0], [-1.7947, 3.108512, 8.792485], [-1.7947, 5.180853, 10.58497], [3.5894, 2.072341, 7.0], [3.5894, 0.0, 8.792485], [3.5894, 2.072341, 10.58497], [1.7947, 5.180853, 7.0], [1.7947, 3.108512, 8.792485], [1.7947, 5.180853, 10.58497]]}, "relaxed": {"symbols": ["Te", "Mo", "Te", "Te", "Mo", "Te", "Te", "Mo", "Te", "Te", "W", "Te"], "cell": [[7.085791, 0.0, 0.0], [-3.542896, 6.136475, 0.0], [0.0, 0.0, 17.594649]], "positions": [[-0.000804, 2.045028, 7.001864], [-3.540286, 6.134969, 8.797324], [-0.000804, 2.045028, 10.592785], [-1.771448, 5.113729, 7.0], [-1.771448, 3.071251, 8.797324], [-1.771448, 5.113729, 10.594649], [3.543699, 2.045028, 7.001864], [-0.00261, 6.134969, 8.797324], [3.543699, 2.045028, 10.592785], [1.771448, 5.114657, 7.001864], [1.771448, 3.068238, 8.797324], [1.771448, 5.114657, 10.592785]]}}, "alignment": "type II, with electrons in WS₂ and holes in Mo₀.₇₅W₀.₂₅Te₂, 1.20 eV apart", "barriers_from_first_into_second_eV": {"electron": 0.129, "hole": -0.845}, "stack": {"principal_strains": [[-0.0164, -0.0164], [0.0173, 0.0173]], "spacing_A": 3.673, "rigid_binding_meV_per_A2": 17.48, "rise_of_second_sheet_by_the_dipole_eV": -0.031, "before_relaxing": {"symbols": ["S", "W", "S", "S", "W", "S", "S", "W", "S", "S", "W", "S", "S", "W", "S", "S", "W", "S", "S", "W", "S", "S", "W", "S", "S", "W", "S", "S", "W", "S", "S", "W", "S", "S", "W", "S", "S", "W", "S", "S", "W", "S", "S", "W", "S", "S", "W", "S", "Te", "Mo", "Te", "Te", "Mo", "Te", "Te", "Mo", "Te", "Te", "W", "Te", "Te", "Mo", "Te", "Te", "Mo", "Te", "Te", "Mo", "Te", "Te", "W", "Te", "Te", "Mo", "Te", "Te", "Mo", "Te", "Te", "Mo", "Te", "Te", "W", "Te"], "cell": [[12.484918, 0.0, 0.0], [-6.242458, 10.812256, 0.0], [0.0, 0.0, 24.212865]], "positions": [[-0.0, 1.802043, 7.0], [0.0, 0.0, 8.563108], [-0.0, 1.802043, 10.126216], [-1.560615, 4.505107, 7.0], [-1.560615, 2.703064, 8.563108], [-1.560615, 4.505107, 10.126216], [-3.121229, 7.208171, 7.0], [-3.121229, 5.406128, 8.563108], [-3.121229, 7.208171, 10.126216], [-4.681844, 9.911235, 7.0], [-4.681844, 8.109192, 8.563108], [-4.681844, 9.911235, 10.126216], [3.121229, 1.802043, 7.0], [3.12123, 0.0, 8.563108], [3.121229, 1.802043, 10.126216], [1.560615, 4.505107, 7.0], [1.560615, 2.703064, 8.563108], [1.560615, 4.505107, 10.126216], [0.0, 7.208171, 7.0], [0.0, 5.406128, 8.563108], [0.0, 7.208171, 10.126216], [-1.560614, 9.911235, 7.0], [-1.560614, 8.109192, 8.563108], [-1.560614, 9.911235, 10.126216], [6.242459, 1.802043, 7.0], [6.242459, 0.0, 8.563108], [6.242459, 1.802043, 10.126216], [4.681844, 4.505107, 7.0], [4.681845, 2.703064, 8.563108], [4.681844, 4.505107, 10.126216], [3.12123, 7.208171, 7.0], [3.12123, 5.406128, 8.563108], [3.12123, 7.208171, 10.126216], [1.560615, 9.911235, 7.0], [1.560615, 8.109192, 8.563108], [1.560615, 9.911235, 10.126216], [9.363689, 1.802043, 7.0], [9.363689, 0.0, 8.563108], [9.363689, 1.802043, 10.126216], [7.803074, 4.505107, 7.0], [7.803074, 2.703064, 8.563108], [7.803074, 4.505107, 10.126216], [6.242459, 7.208171, 7.0], [6.24246, 5.406128, 8.563108], [6.242459, 7.208171, 10.126216], [4.681845, 9.911235, 7.0], [4.681845, 8.109192, 8.563108], [4.681845, 9.911235, 10.126216], [5.512993, 1.972042, 17.211001], [0.308467, 7.380825, 15.415541], [5.512993, 1.972042, 13.62008], [-0.730409, 9.180214, 17.212865], [0.308468, 10.979601, 15.415541], [-0.730409, 9.180214, 13.618216], [2.390348, 3.774903, 17.211001], [-2.808164, 9.180213, 15.415541], [2.390348, 3.774903, 13.62008], [-3.852111, 10.981439, 17.211001], [3.431229, 1.972042, 15.415541], [-3.852111, 10.981439, 13.62008], [-0.729465, 5.576128, 17.211001], [0.308467, 0.172654, 15.415541], [-0.729465, 5.576128, 13.62008], [-0.73041, 1.972043, 17.212865], [0.308467, 3.77143, 15.415541], [-0.73041, 1.972043, 13.618216], [-3.852111, 7.378988, 17.211001], [9.676754, 1.972042, 15.415541], [-3.852111, 7.378988, 13.62008], [8.632807, 3.773268, 17.211001], [-2.81123, 5.576128, 15.415541], [8.632807, 3.773268, 13.62008], [5.512994, 9.180213, 17.211001], [6.550926, 3.77674, 15.415541], [5.512994, 9.180213, 13.62008], [5.51205, 5.576128, 17.212865], [6.550927, 7.375516, 15.415541], [5.51205, 5.576128, 13.618216], [8.632807, 0.170817, 17.211001], [3.434295, 5.576127, 15.415541], [8.632807, 0.170817, 13.62008], [2.390348, 7.377354, 17.211001], [3.43123, 9.180213, 15.415541], [2.390348, 7.377354, 13.62008]]}, "relaxed": {"symbols": ["S", "W", "S", "S", "W", "S", "S", "W", "S", "S", "W", "S", "S", "W", "S", "S", "W", "S", "S", "W", "S", "S", "W", "S", "S", "W", "S", "S", "W", "S", "S", "W", "S", "S", "W", "S", "S", "W", "S", "S", "W", "S", "S", "W", "S", "S", "W", "S", "Te", "Mo", "Te", "Te", "Mo", "Te", "Te", "Mo", "Te", "Te", "W", "Te", "Te", "Mo", "Te", "Te", "Mo", "Te", "Te", "Mo", "Te", "Te", "W", "Te", "Te", "Mo", "Te", "Te", "Mo", "Te", "Te", "Mo", "Te", "Te", "W", "Te"], "cell": [[12.484918, 0.0, 0.0], [-6.242458, 10.812256, 0.0], [0.0, 0.0, 24.391108]], "positions": [[0.000697, 1.802175, 7.0], [-0.000426, -0.000848, 8.581765], [0.004244, 1.801914, 10.160791], [-1.560476, 4.504503, 7.000617], [10.924885, 2.702311, 8.583469], [-1.561638, 4.502144, 10.166669], [-3.120513, 7.208312, 7.000051], [-3.121646, 5.405247, 8.581818], [-3.116977, 7.208053, 10.160859], [-4.68171, 9.910633, 7.000585], [7.803626, 8.108449, 8.583417], [-4.68285, 9.908328, 10.16653], [3.121657, 1.802379, 7.00193], [3.119842, 0.000718, 8.583576], [3.12223, 1.802647, 10.170897], [1.55977, 4.505341, 7.00038], [1.561813, 2.703754, 8.583025], [1.556768, 4.507565, 10.164562], [0.00042, 7.208507, 7.001953], [-0.001408, 5.406835, 8.583625], [0.00102, 7.208792, 10.170865], [-1.56145, 9.911454, 7.000361], [-1.559402, 8.109938, 8.583076], [-1.564475, 9.913733, 10.164625], [6.243182, 1.802167, 7.000039], [6.242038, -0.000892, 8.581795], [6.246651, 1.801907, 10.160775], [4.681998, 4.504523, 7.000583], [4.682391, 2.702339, 8.583413], [4.680821, 4.502139, 10.166632], [3.12194, 7.208302, 7.000041], [3.120827, 5.405245, 8.581775], [3.125452, 7.208031, 10.160835], [1.560752, 9.910635, 7.000603], [1.561166, 8.108441, 8.583443], [1.559597, 9.908303, 10.166656], [9.364115, 1.802385, 7.001954], [9.362268, 0.000715, 8.58362], [9.364714, 1.802606, 10.170856], [7.802217, 4.505341, 7.000403], [7.804284, 2.703782, 8.583061], [7.79923, 4.507713, 10.164731], [6.242931, 7.208362, 7.002009], [6.241032, 5.406828, 8.583656], [6.243441, 7.208781, 10.170874], [4.681, 9.911458, 7.000388], [4.68307, 8.109909, 8.583049], [4.678003, 9.913723, 10.164671], [5.512445, 1.971956, 17.388471], [0.30719, 7.38159, 15.616755], [5.506514, 1.97339, 13.841222], [-0.730618, 9.180664, 17.391057], [6.550799, 0.166225, 15.612983], [-0.727665, 9.176561, 13.835926], [2.390786, 3.774295, 17.38826], [-2.806881, 9.180647, 15.613424], [2.393627, 3.770322, 13.838475], [2.390523, 0.169711, 17.387903], [3.430894, 1.971717, 15.616093], [2.393363, 0.17285, 13.836997], [-0.731114, 5.575619, 17.387837], [0.308301, 0.173408, 15.612922], [-0.728578, 5.57888, 13.837221], [-0.729878, 1.972025, 17.391108], [0.30812, 3.770955, 15.613377], [-0.735994, 1.973406, 13.838849], [-3.851081, 7.377831, 17.388414], [9.67711, 1.971909, 15.616747], [-3.857034, 7.379083, 13.841567], [8.63305, 3.774454, 17.388531], [-2.811579, 5.575194, 15.61276], [8.636009, 3.770583, 13.838343], [5.511733, 9.180642, 17.38839], [6.55062, 3.778153, 15.613398], [5.514423, 9.176537, 13.83857], [5.511659, 5.575719, 17.390634], [6.549606, 7.374386, 15.61679], [5.514454, 5.578922, 13.834397], [8.63302, 0.169356, 17.387942], [3.435783, 5.576026, 15.612982], [8.635904, 0.17245, 13.837089], [2.391404, 7.378247, 17.388489], [3.431501, 9.180657, 15.613267], [2.385462, 7.379825, 13.841466]]}}, "notes_on_the_results": {"known_limit": "The telluride alloy of Mo and W is in its prismatic form. Grown crystals with over about 8% of W are distorted semimetals instead (Rhodes et al., arXiv:1610.02480).", "warnings": ["One barrier is too near zero for this method to settle the type of alignment."]}, "run_times": ["r²SCAN+rVV10 relaxation of a free sheet in VASP, on 10×10 k-points (3 atoms): 177 s on 16 vCPUs (AMD EPYC).", "r²SCAN and HSE06 bands of a free sheet in VASP, on 18×18 k-points (3 atoms): 328 s on 16 vCPUs (AMD EPYC).", "r²SCAN bands of a free sheet with spin–orbit coupling in VASP, on 36×36 k-points (3 atoms): 400 s on 16 vCPUs (AMD EPYC).", "r²SCAN+rVV10 relaxation of a free sheet in VASP, on 5×5 k-points (12 atoms): 1,678 s on 16 vCPUs (AMD EPYC).", "r²SCAN and HSE06 bands of a free sheet in VASP, on 6×6 k-points (12 atoms): 240 s on 60 vCPUs (AMD EPYC).", "r²SCAN bands of a free sheet with spin–orbit coupling in VASP, on 6×6 k-points (12 atoms): 184 s on 60 vCPUs (Intel Xeon).", "r²SCAN+rVV10 search for the stack's spacing in VASP, on 2×2 k-points (84 atoms): 2,357 s on 60 vCPUs (AMD EPYC).", "r²SCAN+rVV10 relaxation of the stack in VASP, on 2×2 k-points (84 atoms): 1,216 s on 60 vCPUs (Intel Xeon).", "r²SCAN+rVV10 energy and dipole of the stack in VASP, on 2×2 k-points (84 atoms): 468 s on 60 vCPUs (Intel Xeon).", "r²SCAN+rVV10 energy and dipole of the stack's lower sheet in VASP, on 2×2 k-points (48 atoms): 725 s on 60 vCPUs (AMD EPYC).", "r²SCAN+rVV10 energy and dipole of the stack's upper sheet in VASP, on 2×2 k-points (36 atoms): 584 s on 60 vCPUs (AMD EPYC)."]}